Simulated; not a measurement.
{"formula": "NaNbO3", "space_group": "Pbcm", "property": "relaxed structure and ground state", "method": {"name": "B3LYP", "program": "dft", "in_general": "The crystal is relaxed with density functional theory in a plane-wave PAW code, using B3LYP, a hybrid functional that was fitted to molecules, with a fifth of exact exchange, with spin. DFT starts from a learned potential's guess (PET-MAD or PET-OMat) where that lies near the starting structure, and from the starting structure too where the guess goes far. A few collinear magnetic orders are tried wherever a moment survives, and the relaxation keeps the starting symmetry unless such an order lowers it. All this is at 0 K, for perfectly ordered crystals, without zero-point energy, spin–orbit coupling, a Hubbard U or long-range dispersion forces. Here r²SCAN relaxes each crystal first and searches its magnetic orders. B3LYP then relaxes it again on a coarser k-mesh, and its energy is corrected to the usual mesh by the change that r²SCAN shows between the two. In HSE06, where we tested it, that leaves an error of about 2 meV per atom in an insulator, and up to 20 in a metal. Where both functionals give a crystal no moments and a gap of over 0.15 eV, and r²SCAN shows that the coarser mesh displaces its structure, that is corrected in the same way."}, "structure": {"cell": {"a": 5.544, "b": 5.63, "c": 15.535}, "sites": [["Na", "4c", 0.2598, 0.25, 0], ["Na", "4d", 0.2592, 0.2047, 0.25], ["Nb", "8e", 0.2435, 0.7235, 0.1252], ["O", "4c", 0.6868, 0.25, 0], ["O", "4d", 0.1873, 0.7758, 0.25], ["O", "8e", 0.0387, 0.0465, 0.1091], ["O", "8e", 0.4581, 0.0288, 0.6415]], "relaxed_in": "B3LYP", "starting_structure": "a measured one from the Crystallography Open Database", "before_relaxation": {"space_group": "Pbcm", "cell": {"a": 5.501, "b": 5.562, "c": 15.537}, "sites": [["Na", "4c", 0.229, 0.25, 0], ["Na", "4d", 0.229, 0.217, 0.25], ["Nb", "8e", 0.2531, 0.7344, 0.1251], ["O", "4c", 0.678, 0.25, 0], ["O", "4d", 0.213, 0.778, 0.25], ["O", "8e", 0.035, 0.022, 0.113], ["O", "8e", 0.477, 0.051, 0.651]]}}, "values": {"volume_Å3_per_atom": 12.12, "density_g_per_cm3": 4.49, "formation_energy_eV_per_atom": -2.774, "band_gap_eV": 4.23, "least_direct_gap_eV": 4.23, "magnetic_order": "none"}, "measured": ["Measured at an unlisted temperature: a = 5.501 Å, b = 5.562 Å and c = 15.537 Å (Mishchuk et al., Inorganic Materials, 2004; COD 9014348). The relaxed volume is 2.0% larger. In the measured cell, the relaxed fractional coordinates put every atom within 0.22 Å of its measured place."], "notes_on_the_results": {"notes": ["Relaxed NaNbO₃: space group Pbcm, 40 atoms in the primitive cell, 12.12 Å³ per atom, 4.49 g/cm³", "Neighbours: Na1 has 9 O (3 at 2.37 to 2.38 and 6 at 2.75 to 2.90 Å) [3 more O at 3.12 to 3.18 Å]. Na2 has 9 O (8 at 2.45 to 2.66 and 1 at 3.09 Å) [1 more O at 3.24 Å]. Nb has 6 O at 1.87 to 2.18 Å [NbO₆ octahedron, uneven bonds, angles 83 to 98°]. O1 has 2 Nb at 1.99 Å (158° apart) and 3 Na (1 at 2.37 and 2 at 2.83 Å). O2 has 2 Nb at 1.99 Å (155° apart) and 3 Na (1 at 2.45, 1 at 2.51 and 1 at 3.09 Å). O3 and O4 have 2 Nb (1 at 1.87 and 1 at 2.16 to 2.18 Å) and 3 Na at 2.38 to 2.90 Å. The shortest Na–Nb distance is 3.30 Å, Na–Na 3.88 Å and Nb–Nb 3.88 Å.", "DFT ends in this structure both from the starting structure and from a learned potential's guess. Those two relaxations were in r²SCAN, from whose result B3LYP went on.", "Formation energy: −2.774 eV per atom, from bcc Na (space group Im-3m), bcc Nb (space group Im-3m) and O₂ molecules.", "Magnetism: no moments.", "r²SCAN had relaxed the crystal to 11.86 Å³ per atom.", "Band gap (B3LYP): 4.23 eV, direct, at Γ. On this structure r²SCAN's gap is 2.92 eV, and direct."]}, "run_times": {"this_calculation": ["The learned potential PET-MAD, first guess at the structure, which DFT may not use (40 atoms): 10 s on 4 vCPUs (AMD EPYC).", "r²SCAN single point, 3 runs (40 atoms): from 19 s (12 k-points) to 20 s (18 k-points, spin-polarised) on 4 vCPUs, summing to 59 s.", "r²SCAN single point, 2 runs (40 atoms, 100 k-points): 10 to 73 s each on 16 vCPUs.", "r²SCAN relaxation, 2 runs (40 atoms): 8 s (18 k-points, 5 steps) and 9 s (12 k-points, 8 steps) on 16 vCPUs (AMD EPYC).", "B3LYP relaxation (40 atoms, 12 k-points, 6 steps): 1.9 min on 16 vCPUs (Intel Xeon).", "r²SCAN single point with band energies, 3 runs (40 atoms, 18 k-points): from 7 s (bands at 20 k-points) to 14 s (bands at 37 k-points) on 16 vCPUs (AMD EPYC), summing to 33 s.", "B3LYP single point with band energies (40 atoms, 18 k-points, bands at 4 k-points): 41 s on 16 vCPUs (AMD EPYC).", "Together these used 81 vCPU-minutes."]}}